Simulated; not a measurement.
{"formula": "CaMg3SiN4", "space_group": "I4_1/a", "property": "point defect", "of": {"defect": "interstitial H"}, "method": {"name": "r²SCAN supercell at one k-point, searched from several starting structures in PBEsol, corrected for its size, and set against HSE06's band edges", "program": "VASP 6.6.1, with our DFT code for the band edges and the permittivity, and pydefect 0.10.1 for the correction", "known_error": "Hydrogen's levels were 0.07 eV from measured ones on average in eight semiconductors, though in wide gaps it came out deep where a shallow state is also seen; formation energies were 0.5 eV off for Schottky and Frenkel pairs, nearly all in halides, and a like calculation of neutral oxygen vacancies was 0.8 eV off."}, "notes": ["Charges from +1 to −1 were calculated, in a supercell of 72 atoms whose images lie 10.5 Å apart. There, at one mean-value k-point, away from Γ, VASP relaxed eleven defect structures with PBEsol, and then, with r²SCAN, the best at each charge that the defect held. A relaxation stops, often at its first step in the second functional, once it is predicted to gain under 4 meV more in the first or 8 meV in the second, and that gain is counted. One that runs out of steps may have up to 50 meV left. The size correction (after Kumagai and Oba) uses a static permittivity of 12.6 to 15.0 by axis.", "Only its likeliest places were calculated, so a lower one may have been missed. Only the nearest neighbours are listed, so longer bonds may be left out. HSE06 often makes so wide a gap too narrow, by a few tenths of an eV or, in the widest, by over 2 eV, so levels may lie further from one edge or both than is given, and one just inside the true gap may be missed. The edges' error also passes into the formation energies of charged states, and of those with a shallow or localised carrier.", "The remaining notes are on the crystal's structure and ground state.", "The gap in r²SCAN is typically 20 to 30% too narrow, by our tests."], "caution": "Some of these results are doubtful; see the notes after them.", "values": {"host_band_gap_eV": 3.7, "stable_charges": [1, -1], "transition_levels": [{"charges": "+1/-1", "above_valence_band_eV": 2.26, "below_conduction_band_eV": 1.44}], "formation_energy_with_fermi_level_at_valence_band_top_eV": {"+1": -0.89, "-1": 3.63}, "formation_energy_with_fermi_level_in_mid_gap_eV": 0.96, "growth_for_these_energies": {"favours_the_defect": "most", "chemical_potentials_from_elements_at_0_K_eV": {"H": -0.71}, "in_equilibrium_with": ["H₂ gas at 1000 K and 1 bar"]}}, "structure": {"origin_choice": 2, "cell": {"a": 11.376, "c": 13.413}, "sites": [["Ca", "16f", 0.2255, 0.0148, 0.4037], ["Mg", "16f", 0.0067, 0.3841, 0.3221], ["Mg", "16f", 0.0155, 0.0886, 0.0605], ["Mg", "16f", 0.0294, 0.094, 0.5612], ["Si", "16f", 0.0399, 0.0693, 0.8032], ["N", "16f", 0.0398, 0.3992, 0.9137], ["N", "16f", 0.0539, 0.4289, 0.699], ["N", "16f", 0.0877, 0.4226, 0.1843], ["N", "16f", 0.0992, 0.42, 0.4537]], "relaxed_in": "r²SCAN", "starting_structure": "a measured one from the Crystallography Open Database"}, "ground_state": {"method": "r²SCAN", "program": "our DFT code", "energy_above_hull_meV_per_atom": 0, "magnetic_order": "none"}, "notes_on_the_results": {"notes": ["Aligned by the mean electrostatic potential, HSE06's valence-band top lies 0.58 eV below r²SCAN's, and its conduction-band bottom 0.02 eV above r²SCAN's, whose gap is 3.10 eV with the supercell's settings. Unless it is said below, a deep level stays put while those edges move, so its depth changes by that edge's shift.", "The level (+1/−1) takes more than one electron at once (negative U), and there the charge 0 lies 0.83 eV higher with its electron self-trapped (and its self-interaction taken out).", "At a charge of +1, it has 1 N at 1.04 Å. At a charge of −1, it has 4 Mg at 1.90 Å.", "These further numbers aren't settled. The distortion that traps the electron costs 1.58 eV, so that its light would peak at 1.51 eV.", "With the Fermi level at the valence-band top, the formation energy is 2.20 eV at a charge of 0. By these runs that charge is never stable.", "H₂ is taken as no richer than at 1000 K and 1 bar, and all else is at 0 K. With the Fermi level less than 0.89 eV above the valence-band top, or less than 0.07 eV below the conduction-band bottom, its energy is below zero, so it would form until it had pushed the Fermi level back."]}, "run_times": {"this_property": ["Our DFT code, r²SCAN single point (72 atoms, 16 k-points): 9 s on 16 vCPUs (AMD EPYC).", "Our DFT code, HSE06 single point with band energies (72 atoms, 2×2×2 k-mesh, bands at 1 k-point): 2.9 min on 32 vCPUs (AMD EPYC).", "Our DFT code, r²SCAN single point with band energies (72 atoms, 3×3×3 k-mesh, bands at 4 k-points): 15 s on 16 vCPUs (AMD EPYC).", "Our DFT code, r²SCAN DFPT Γ-point phonons, permittivity and Born charges with their ground state (72 atoms, 16 k-points, further k-points of its own for the field's response): 6.1 min on 16 vCPUs (AMD EPYC).", "pydefect, finite-size charge corrections, 16 runs: 2 to 3 s each on 4 vCPUs, summing to 35 s.", "Its runs, timed or not, include those on the perfect crystal, and any on an element, but not those behind its hull of competing phases."]}}